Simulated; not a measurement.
{"formula": "BaTiSe2S", "space_group": "P4/mmm", "property": "electric field gradients and quadrupole couplings", "method": {"name": "r²SCAN+rVV10", "program": "dft", "known_error": "In our tests on 74 crystals, 83 quadrupole couplings of various elements lay typically 10% from the measured ones, and within 25% four times in five, though small ones can be far off."}, "notes": ["The gradients are for atoms at rest. Vzz is the tensor's principal value of largest size. A coupling is the size of eQVzz/h, for the isotope's tabulated quadrupole moment Q (Stone, IAEA, INDC(NDS)-0833, 2021)."], "caution": "Some of these results are doubtful; see the notes after them.", "structure": {"cell": {"a": 5.074, "c": 4.732}, "sites": [["Ba", "1a", 0, 0, 0], ["Ti", "1d", 0.5, 0.5, 0.5], ["Se", "2e", 0, 0.5, 0.5], ["S", "1c", 0.5, 0.5, 0]], "relaxed_in": "r²SCAN+rVV10", "starting_structure": "a calculated one from the Alexandria database"}, "values": {"sites": {"Ba": {"Vzz_1e21_V_per_m2": -0.53, "asymmetry": 0.0, "isotope": "137Ba", "quadrupole_coupling_size_MHz": 3.02, "highest_NQR_line_MHz": 1.51}, "Ti": {"Vzz_1e21_V_per_m2": -3.34, "asymmetry": 0.0, "Vzz_axis": "along c (towards a neighbouring S)", "isotope": "49Ti", "quadrupole_coupling_size_MHz": 20.0, "highest_NQR_line_MHz": 4.28}, "Se": {"Vzz_1e21_V_per_m2": 11.1, "asymmetry": 0.36}, "S": {"Vzz_1e21_V_per_m2": 2.07, "asymmetry": 0.0, "isotope": "33S", "quadrupole_coupling_size_MHz": 3.47, "highest_NQR_line_MHz": 1.73}}}, "ground_state": {"method": "r²SCAN+rVV10", "program": "dft", "energy_above_hull_meV_per_atom": 82, "magnetic_order": "none"}, "notes_on_the_results": {"notes": ["At Ba, Se and S, a coarser mesh of k-points may change the gradient by up to a quarter, or by 0.04 × 10²¹ V/m² where it is small."]}, "run_times": {"this_property": ["r²SCAN+rVV10 single point with electric field gradients (5 atoms, 3,168 k-points): 8 s on 16 vCPUs (AMD EPYC).", "r²SCAN+rVV10 single point with electric field gradients (5 atoms, 1,458 k-points): 42 s on 4 vCPUs (Intel Xeon).", "Together these used 4.9 vCPU-minutes."]}}